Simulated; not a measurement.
{"formula": "BaPtBiSb", "space_group": "Cmcm", "property": "plasma frequency and Fermi velocity", "method": {"name": "r²SCAN+rVV10", "program": "The DFT code and BoltzTraP2 26.3.1", "known_error": "In our tests on 28 metals, its plasma frequencies missed the measured ones by 13% in the median and were mostly too high, most of all in the magnets Fe and FeSn, at 1.7 and 2.6 times the measured."}, "notes": ["BoltzTraP2 interpolated the bands from 1050 irreducible k-points. The sums over the Fermi surface are at 300 K, without spin–orbit coupling. The plasma frequency is Drude's, unscreened. All electrons are taken to have one mean free path λ, which isn't calculated. Correlations that make electrons heavier are left out."], "values": {"plasma_frequency_eV": 3.83, "rms_fermi_velocity_1e5_m_per_s": 7.39, "resistivity_times_mean_free_path_1e-16_ohm_m2": 25.6, "lowest_plasma_frequency_eV": 2.47, "highest_plasma_frequency_eV": 4.67, "resistivity_times_mean_free_path_along_best_axis_1e-16_ohm_m2": 18.3, "resistivity_times_mean_free_path_along_worst_axis_1e-16_ohm_m2": 53.2}, "structure": {"cell": {"a": 4.933, "b": 18.672, "c": 5.059}, "sites": [["Ba", "4c", 0, 0.1044, 0.25], ["Pt", "4c", 0, 0.3192, 0.25], ["Bi", "4c", 0, 0.7486, 0.25], ["Sb", "4c", 0, 0.4596, 0.25]], "relaxed_in": "r²SCAN+rVV10", "starting_structure": "a calculated one from the Open Quantum Materials Database"}, "ground_state": {"method": "r²SCAN+rVV10", "program": "dft", "energy_above_hull_meV_per_atom": 35, "magnetic_order": "none"}, "notes_on_the_results": {"notes": ["The plasma frequency is 4.67 eV along c, 4.00 along a and 2.47 along b, with a root mean square of 3.83. On their own k-mesh, these sums have 0.30 states per eV and atom at the Fermi level.", "The resistivity times λ is 18.3 × 10⁻¹⁶ Ω m² along c, 22.9 along a and 53.2 along b, with a harmonic mean of 25.6.", "The remaining notes are on the crystal's structure and ground state.", "The crystal lies 35 meV per atom above another structure of this formula, one from OQMD in space group Cmcm too but with its atoms arranged differently."]}, "run_times": {"this_property": ["r²SCAN+rVV10 single point with band energies, 7 runs (8 atoms, 216 k-points): from 7 s (bands at 190 k-points) to 27 s (bands at 417 k-points) on 16 vCPUs, summing to 1.7 min.", "BoltzTraP2, band interpolation and Boltzmann transport, 4 runs (8 atoms, 5 bands): from 4 s (68 irreducible k-points) to 10 s (1,050 irreducible k-points) on 4 vCPUs (AMD EPYC), summing to 23 s.", "Together these used 28 vCPU-minutes."]}}